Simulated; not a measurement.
{"formula": "MnCrSnO6", "space_group": "P4_2nm", "property": "surface energy and band edges", "of": {"face": "(1 0 0)", "termination": "2 O, with O at 0.09 Å beneath it as cut"}, "method": {"name": "r²SCAN+U (U = 1.7 eV on Mn and 1 eV on Cr) on a slab", "program": "dft", "known_error": "Magnets with a gap are untested, and on ten faces of other crystals ionisation energies were on average 0.8 eV too low in r²SCAN and 0.4 eV off in HSE06, and up to 1.7 and 1.1 too low. No slab in those tests had a U."}, "notes": ["The slab was started in the crystal's magnetic order, and no other was tried at the face.", "The band edges are the crystal's own, and leave out the face's states in the gap.", "The moments are sizes, for each element's outermost atoms, however deep those lie. Each is within a sphere whose radius is about 0.4 of its atom's shortest bond, so a change in that bond at the face changes the value by that alone.", "The cut breaks 4.9 Cr–O (1.90 Å), 4.9 Mn–O (1.90 Å) and 4.9 Sn–O (2.03 Å) bonds per nm², for the two new faces together.", "The slab is bare and stoichiometric. A learned potential (PET-OMat) chose its cut and starting positions, from which r²SCAN+U relaxed it, with its middle held. A reconstruction may have been missed.", "The values leave out spin–orbit coupling.", "The remaining notes are on the crystal's structure and ground state.", "In our tests on oxides, the gap in r²SCAN with a U missed measured ones by 0.5 eV on average, and was about as often too wide as too narrow.", "r²SCAN+U can choose the wrong magnetic order, or give one to a crystal that really has none."], "caution": "Some of these results are doubtful; see the notes after them.", "structure": {"cell": {"a": 4.521, "c": 9.03}, "sites": [["Mn", "2a", 0, 0, 0], ["Cr", "2a", 0, 0, 0.3326], ["Sn", "2a", 0, 0, 0.6639], ["O", "4c", 0.1832, 0.1832, 0.1637], ["O", "4c", 0.2037, 0.2037, 0.49], ["O", "4c", 0.2033, 0.2033, 0.8399]], "relaxed_in": "r²SCAN+U (U = 1.7 eV on Mn and 1 eV on Cr)", "starting_structure": "a calculated one from the Alexandria database", "slab": {"atoms": 180, "thickness_A": 22.6, "surface_cell": {"a": 9.04, "b": 10.1, "gamma": 116.6}}}, "values": {"surface_energy_J_per_m2": 1.28, "ionisation_energy_eV": 7.79, "electron_affinity_eV": 6.9, "gap_at_face_eV": 0.33, "filled_surface_states_above_valence_top_eV": 0.56, "tensile_surface_stress_averaged_over_directions_N_per_m": 1.3, "outer_atoms_move_out_from_slab_middle_A": {"O": 0.09}, "moment_within_spheres_of_topmost_atoms_μB": {"Mn": 2.59, "Cr": 1.59}, "their_moment_within_spheres_in_the_crystal_μB": {"Mn": 2.61, "Cr": 1.75}}, "ground_state": {"method": "r²SCAN+U", "program": "dft", "energy_above_hull_meV_per_atom": 67, "magnetic_order": "antiferromagnetic"}, "notes_on_the_results": {"notes": ["A calculation of the band edges in HSE06 failed.", "In the slab's middle, the orbitals that have a U started from the crystal's own filling. Near its faces they went on from a thinner slab's, which had started from that too. The free atoms were slightly shaken. Some or all of the outer Cr ions ended in another filling than the crystal's. The outer ions' other fillings weren't searched, and one may lie lower."]}, "run_times": {"this_property": ["The learned potential PET-OMat, first guess at the structure, which DFT may not use (36 atoms): 9 s on 4 vCPUs (AMD EPYC).", "The learned potential PET-OMat, screening and relaxations of candidate slabs, 6 runs: from 9 s (at most 96 atoms) to 5.0 min (at most 200 atoms, 8 faces) on 16 vCPUs, summing to 14 min.", "r²SCAN+U relaxation in a fixed cell, 8 runs (spin-polarised): from 5.0 min (36 atoms, 108 k-points, 6 steps) to 44 min (180 atoms, 9 k-points, cell with vacuum, 7 steps) on 16 vCPUs (Intel Xeon), summing to 3.0 h.", "r²SCAN+U relaxation in a fixed cell (216 atoms, 8 k-points, spin-polarised, cell with vacuum, 10 steps): 18 min on 32 vCPUs (Intel Xeon).", "r²SCAN+U single point, 12 runs (spin-polarised): from 45 s (108 atoms, 4 k-points, cell with vacuum) to 28 min (216 atoms, 10 k-points, cell with vacuum) on 16 vCPUs, summing to 2.0 h.", "r²SCAN+U single point (180 atoms, 36 k-points, spin-polarised, cell with vacuum): 31 min on 32 vCPUs (Intel Xeon).", "r²SCAN+U single point with band energies, 3 runs (spin-polarised): from 20 s (36 atoms, 75 k-points, bands at 1 k-point) to 37 min (216 atoms, 10 k-points, bands at 11 k-points, cell with vacuum) on 16 vCPUs (Intel Xeon), summing to 63 min.", "r²SCAN+U single point with band energies (36 atoms, 32 k-points, bands at 1 k-point, spin-polarised): 50 s on 4 vCPUs (Intel Xeon).", "HSE06 single point with band energies (36 atoms, 32 k-points, bands at 3 k-points, spin-polarised): 88 s on 32 vCPUs (Intel Xeon).", "HSE06 single point, unfinished (108 atoms, 4 k-points, spin-polarised, cell with vacuum): 20 h on 32 vCPUs (Intel Xeon).", "Together these used 768 vCPU-hours.", "These runs were for 4 cuts of its faces together."]}}